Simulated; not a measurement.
{"material": "amorphous Si₇₁P₂₉ oxide", "nominal_atomic_percent": {"O": 68.2, "P": 9.22, "Si": 22.58}, "how_its_cells_were_made": "The learned potential PET-MAD-S 1.6 cooled 6 melts of about 101 atoms (starting temperature 4200 to 4500 K) at 92 to 99 K/ps, with its pressure corrected to DFT's, to 45% of their starting temperature, and then to 300 K in a few ps. VASP, in r²SCAN+rVV10 without spin, then relaxed each glass's atoms and volume at 0 K. Springs kept the hot anions from pairing. So fast a quench leaves more disorder than a real glass has, and the composition may really crystallise or unmix.", "cells": 6, "density": {"method": "The volume that VASP's r²SCAN+rVV10 gave after the learned potential's quench.", "known_error": "It was 4% from the measured density (root mean square) in 45 oxide glasses and dense films.", "g_per_cm3": 2.34}, "thermal_conductivity": {"method": "Calculated by the harmonic theory of Allen and Feldman, in r²SCAN+rVV10 without spin, by our plane-wave PAW DFT code. That relaxed each cell's atoms again at its volume, to 0.003 eV/Å, and found its force constants by perturbation theory, at 500 eV and Γ. They were interpolated to 4×4×4 wavevectors, with the long-ranged forces of the Born charges. A mode's diffusivity sums its couplings to the others by the heat flux, and we gave that sum's delta function a Gaussian's standard deviation of 1.4 to 1.6 meV, which is four spacings of the lower half of the modes. The modes have Bose–Einstein statistics, and the structure is frozen at every temperature. Anharmonicity, the long free paths of sound waves, any electrons' heat and a film's interfaces are left out.", "known_error": "It usually reads low, and it failed its check on films. For about 55 bulk oxide glasses at room temperature, it gave a median 0.8 of the measured value, and 0.65 to 1.1 for eight in ten. About a quarter of those were measured as diffusivities, which we multiplied by our own heat capacities. For 19 oxide and nitride films the median was 0.8 too, but that range was 0.5 to 1.6, and it predicted the changes between one laboratory's films no better than assuming none. In–Zn and In–Ga–Zn oxides read 0.45 to 0.75, and no oxide of Hf or Zr could be checked. Other temperatures are nearly unchecked, and the cold values can be much lower still, as Si₃N₄'s was at 100 K.", "numerical_tests": "In tests on three to fourteen oxide cells each, other k-points, a higher cutoff or HSE06 moved the value at 300 K by under 2%. Twice the atoms moved Al₂O₃'s by 2%, and SiO₂'s by −1 ± 8%. VASP's force constants, with our own sum, agreed within 3% in two cells.", "at_300_k_w_per_m_k": 0.783, "its_standard_error_over_the_cells": 0.03, "by_cell_at_300_k_w_per_m_k": {"1": 0.744, "2": 0.924, "3": 0.711, "4": 0.825, "5": 0.723, "6": 0.774}, "thermal_diffusivity_at_300_k_mm2_per_s": 0.458, "by_temperature_w_per_m_k": {"100 K": 0.384, "150 K": 0.535, "200 K": 0.643, "250 K": 0.722, "300 K": 0.783, "400 K": 0.868, "500 K": 0.923, "600 K": 0.959}}, "minimum_thermal_conductivity": {"method": "Cahill and Pohl's formula, for comparison, with the speeds of sound from Voigt's averages of VASP's r²SCAN+rVV10 elastic constants. For those a learned potential proposed how the ions follow a strain.", "known_error": "For about 75 oxides and nitrides, the value at 300 K was a median 1.0 times the measured one, and 0.7 to 1.6 for eight in ten. Such cells' Young's moduli average about a fifth under the measured ones, so the speeds are probably a tenth low.", "longitudinal_and_transverse_speeds_km_per_s": [5.64, 3.32], "at_300_k_w_per_m_k": 1.0, "at_high_temperature_w_per_m_k": 1.2}, "thermodynamics": {"method": "Our harmonic sums over the same r²SCAN+rVV10 modes of our DFT code, at constant volume.", "known_error": "They weren't checked against measurements. They leave out anharmonicity, expansion, the glass transition and the configurational entropy.", "heat_capacity_j_per_g_k": {"100 K": 0.265, "150 K": 0.412, "200 K": 0.537, "250 K": 0.642, "300 K": 0.731, "400 K": 0.868, "500 K": 0.963, "600 K": 1.03}, "vibrational_entropy_at_300_k_j_per_k_and_mole_of_atoms": 14.3, "zero_point_energy_mev_per_atom": 106.0}, "vibrations": {"method": "Our sums over the same harmonic r²SCAN+rVV10 modes and Allen–Feldman diffusivities of our DFT code, with the cells pooled. A participation ratio is 1 where all atoms share a mode's energy equally.", "known_error": "They weren't checked against measurements. In four cells of various glasses, VASP's wavenumbers agreed within about 5 cm⁻¹ (root mean square). So small a cell describes the lowest band poorly, and overstates a localised mode's participation ratio.", "columns": ["per cent of the modes", "their mean diffusivity in mm²/s", "per cent of the conductivity at 300 K", "their mean participation ratio at Γ", "per cent of the infrared intensity at Γ, by the Born charges of every cell"], "by_wavenumber_per_cm": {"0 to 100": [7.1, 0.741, 19.4, 0.45, 0.1], "100 to 200": [11.0, 0.645, 25.2, 0.48, 0.3], "200 to 300": [10.8, 0.544, 19.4, 0.47, 0.7], "300 to 400": [12.6, 0.415, 15.4, 0.46, 3.6], "400 to 500": [12.4, 0.281, 9.0, 0.44, 11.2], "500 to 600": [6.2, 0.248, 3.3, 0.37, 4.0], "600 to 700": [4.9, 0.321, 2.8, 0.37, 2.5], "700 to 800": [6.4, 0.297, 2.6, 0.3, 4.9], "800 to 900": [6.0, 0.157, 1.1, 0.22, 4.0], "900 to 1000": [2.8, 0.059, 0.1, 0.07, 11.8], "1000 to 1100": [7.1, 0.167, 0.7, 0.19, 35.0], "1100 to 1200": [7.3, 0.244, 0.8, 0.23, 14.7], "1200 to 1300": [3.1, 0.19, 0.2, 0.13, 3.4], "1300 to 1400": [2.4, 0.057, 0.0, 0.04, 3.6], "1400 to 1500": [0.1, 0.007, 0.0, 0.03, 0.1]}}, "dielectric_response": {"method": "Perturbation theory in r²SCAN+rVV10 by our DFT code, on a shifted 2×2×2 mesh, with the ions' part from the harmonic modes at Γ. One soft mode can dominate that part in a cell, so these are medians over every cell.", "known_error": "These weren't themselves checked against measurements. In 356 oxide cells both constants were a median 2% above those of a method in VASP, whose static constant erred by about 25% against measured oxides. That one was 1.6 to 1.8 times too high for five of nine films with much La or Zr, and only 0.4 to 0.6 of the four highest measured constants, those of Nb₂O₅, SrTa₂O₆, LaLuO₃ and a bismuth borate.", "electronic_dielectric_constant": 2.2, "static_dielectric_constant": 4.11, "mean_born_charges_e": {"O": -1.55, "P": 3.4, "Si": 3.32}}, "run_times": ["r²SCAN+rVV10 relaxation, perturbation theory with a field and Allen–Feldman sums in our DFT code, 6 runs (97 to 104 atoms): 372 to 500 s each on 16 vCPUs (AMD EPYC)."]}